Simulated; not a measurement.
{"formula": "CoRhZnSn", "space_group": "F-43m", "property": "relaxed structure and formation energy", "method": {"name": "r²SCAN", "program": "dft", "known_error": "On magnetic metals in our tests, it missed measured formation enthalpies by 0.08 eV per atom and volumes by 2% on average. Its competing phases and elements may have used any of our builds. Put on one zero, their energies agreed within 0.13 meV per atom in nine of ten, but about one magnetic run in fifty ended in another state."}, "notes": ["A learned potential took the relaxation's first steps, and DFT finished it. No distortion of lower symmetry was looked for, except any that an order of spins or orbitals brings, so the crystal may be unstable against one.", "The values with spin–orbit coupling rest on a further run, with no atom moved and the spins started along c. All the others leave it out.", "The hull is built from a list of measured and predicted phases of these elements, in the same method. Most of those were relaxed by a learned potential and then loosely by DFT, which in a few left the potential's cell as it was.", "In our tests the cohesive energies of 22 transition metals missed by 0.4 eV per atom on average, and a compound carries its elements' errors in proportion.", "The states at the Fermi level are averaged over about 0.1 eV.", "Our list of phases has no other structure of this formula, so none was compared.", "r²SCAN puts the magnetic metals Cr, Fe and Co too low in energy beside many of their compounds, so one that has been made can seem unstable, most of all where that element is among its competing phases. In our tests, the formation energies of CoSb, Co₂P, Zr₂Co, HfCo₂, FeGe, FeSi and Cr₃Si lay about 0.1 to 0.2 eV per atom above measured ones, but those of Pt's alloys with Cr or Fe (CrPt₃, FePt, FePt₃ and Fe₃Pt) lay about as far below. r²SCAN puts grey tin, the reference for Sn, about 0.1 eV per atom too far below white tin, the metal (against the real difference in Mehl et al., arXiv:2010.07168). So a metal's formation energy can be about 0.1 eV too high for each Sn atom, as our fit to measured intermetallics also finds, with a wide scatter. That changes its energy above the hull only where elemental Sn is a competing phase.", "r²SCAN can give a metal moments that are too large, or that the real one lacks, and can choose the wrong order."], "values": {"formation_energy_eV_per_atom": -0.226, "energy_above_hull_meV_per_atom": 93, "cohesive_energy_eV_per_atom": 3.95, "band_gap_eV": 0.0, "states_at_fermi_level_per_eV_per_atom": 0.28, "unenhanced_sommerfeld_coefficient_mJ_per_K2_per_mol_of_atoms": 0.66, "density_g_per_cm3": 9.98, "volume_Å3_per_atom": 14.4, "magnetic_order": "antiferromagnetic", "kind_of_order_is_decided_in_this_method": true, "net_moment_μB_per_formula_unit": 0.0, "formation_energy_with_spin_orbit_eV_per_atom": -0.223, "band_gap_with_spin_orbit_eV": 0.0, "states_at_fermi_level_with_spin_orbit_per_eV_per_atom": 0.28, "dimensions_of_bonding": 3, "is_polar": false, "nearest_neighbours_Å": {"Co–Sn": 2.65, "Co–Zn": 2.65, "Rh–Zn": 2.65}, "neighbours": {"Co": "4 Zn at 2.65 Å, 4 Sn at 2.65 Å and 6 Rh at 3.06 Å", "Rh": "4 Zn at 2.65 Å, 4 Sn at 2.65 Å and 6 Co at 3.06 Å", "Zn": "4 Co at 2.65 Å, 4 Rh at 2.65 Å and 6 Sn at 3.06 Å", "Sn": "4 Co at 2.65 Å, 4 Rh at 2.65 Å and 6 Zn at 3.06 Å"}, "lowest_mixture_of_other_formulas": [{"formula": "RhSn2", "space_group": "Fm-3m", "share_of_atoms": 0.353, "formation_energy_eV_per_atom": -0.407, "structure_is_by_analogy": true}, {"formula": "Rh2Zn5", "space_group": "Pbam", "share_of_atoms": 0.309, "formation_energy_eV_per_atom": -0.411, "structure_is_by_analogy": true}, {"formula": "Co", "share_of_atoms": 0.25}, {"formula": "Rh3Zn2Sn", "space_group": "P-3m1", "share_of_atoms": 0.088, "formation_energy_eV_per_atom": -0.543, "structure_is_by_analogy": true}], "energy_above_that_mixture_meV_per_atom": 93}, "structure": {"cell": {"a": 6.13}, "sites": [["Co", "4a", 0, 0, 0], ["Rh", "4b", 0.5, 0.5, 0.5], ["Zn", "4c", 0.25, 0.25, 0.25], ["Sn", "4d", 0.75, 0.75, 0.75]], "relaxed_in": "r²SCAN", "before_relaxation": {"source": "a calculated one from the Open Quantum Materials Database", "space_group": "F-43m", "cell": {"a": 6.15}, "sites": [["Co", "4a", 0, 0, 0], ["Rh", "4b", 0.5, 0.5, 0.5], ["Zn", "4c", 0.25, 0.25, 0.25], ["Sn", "4d", 0.75, 0.75, 0.75]]}}, "notes_on_the_results": {"notes": ["The formation energy is relative to ferromagnetic fcc Co (lower in r²SCAN than its usual form), fcc Rh, hcp Zn and grey Sn.", "Its electrons could fill whole bands, but these overlap the next by at least 1.88 eV."]}, "run_times": {"relaxation_and_ground_state": ["The learned potential PET-OMat, first guess at the structure, which DFT may not use (4 atoms): 7 s on 4 vCPUs (Intel Xeon).", "r²SCAN single point, 7 runs: from 5 s (4 atoms, 9×9×9 k-mesh, light settings) to 31 s (8 atoms, 768 k-points, spin-polarised) on 4 vCPUs (AMD EPYC), summing to 1.7 min.", "r²SCAN single point (16 atoms, 256 k-points, spin-polarised, light settings): 13 s on 16 vCPUs (AMD EPYC).", "r²SCAN relaxation (4 atoms, 9×9×9 k-mesh, spin-polarised, 4 steps): 10 s on 4 vCPUs (AMD EPYC).", "r²SCAN relaxation (4 atoms, 15×15×15 k-mesh, spin-polarised, 4 steps): 13 s on 16 vCPUs (AMD EPYC).", "r²SCAN single point with band energies (8 atoms, 768 k-points, bands at 186 k-points, spin-polarised): 26 s on 16 vCPUs (AMD EPYC).", "r²SCAN single point with density of states (8 atoms, 245 k-points, 1,960-point k-mesh for the density of states, spin-polarised): 13 s on 16 vCPUs (AMD EPYC).", "r²SCAN+SOC single point with density of states (8 atoms, 245 k-points, 1,960-point k-mesh for the density of states): 27 s on 16 vCPUs (AMD EPYC).", "Together these used 32 vCPU-minutes."]}}